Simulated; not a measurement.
{"series": "A free film of wurtzite (P6₃mc) GaN with (10-10) faces, 6 layers of cations thick, bare", "what_changes": "the strain", "about": "These values are gathered from the members' own records, and the series may have further members that aren't given here. A pair of members is compared in the methods that have both. The methods disagree on it if two put it in opposite orders, each by more than any stated margin, and it's otherwise too close to tell if one is within that margin. Signs are counted likewise. A percentage is null where the mean size is within the margin. Agreement between methods doesn't show that they're right.", "quantities": [{"quantity": "the mean surface energy of its two faces, in J/m²", "methods_and_checks": ["Single points, in VASP unless another code is named, on r²SCAN+rVV10 structures that the learned potential PET-MAD searched, at 0 K with static nuclei. One-shot HSE06 is HSE06's energy and levels on r²SCAN+rVV10's orbitals, without self-consistency. r²SCAN+rVV10's bare surface energies, as means over Wulff shapes, against 17 measured on oxides, nearly all by calorimetry on powders: 28% off on average (our mark is 25%), and 7 are too large in size; the changes between them are 79% off (mark 50%), and 37 of 49 go the right way. This missed our marks. The measurements disagree too: monoclinic ZrO2 has 3.45 J/m² by its heat of solution (Radha et al., 2009), and 1.93 by that of adsorbing water (Drazin and Castro, 2015). r²SCAN+rVV10's shifts of the outer atoms, against 18 from diffraction on TiO2, Al2O3, MgO and ZnO: 64% off on average (our mark is 40%), and 12 are too large in size; 16 of 18 have the right sign. This missed our marks. A search with twice the effort, from another seed, found a lower form, by over 0.02 J/m², in 0 of 40 bare films that keep their phase. The largest gain was 0.00 J/m², or 0% of their mean surface energy. The records give the forms so found, but a film with no such start may have missed as much."], "members": [{"member": "at -2% biaxial strain", "r²SCAN+rVV10": 2.239, "r²SCAN": 2.01, "PBEsol": 1.902, "LDA": 2.059, "one-shot HSE06": 1.932}, {"member": "at its crystal's own lattice", "r²SCAN+rVV10": 2.096, "r²SCAN": 1.876, "PBEsol": 1.771, "LDA": 1.916, "one-shot HSE06": 1.791}, {"member": "at +2% biaxial strain", "r²SCAN+rVV10": 1.948, "r²SCAN": 1.731, "PBEsol": 1.633, "LDA": 1.734, "one-shot HSE06": 1.607}, {"member": "with its lattice free", "r²SCAN+rVV10": 2.091, "r²SCAN": 1.864, "PBEsol": 1.767, "LDA": 1.934, "one-shot HSE06": 1.786}], "agreement": {"margin": 0.02, "all methods": {"on_each_member's_sign": {"agree": 4, "disagree": 0}, "on_each_pair's_order": {"agree": 5, "disagree": 0, "too_close_to_tell": 1}}, "r²SCAN against r²SCAN+rVV10": {"on_each_member's_sign": {"agree": 4, "disagree": 0}, "on_each_pair's_order": {"agree": 5, "disagree": 0, "too_close_to_tell": 1}, "mean_difference": -0.223, "mean_absolute_difference_as_percent_of_the_mean_size": 10.7, "mean_absolute_difference_in_changes_between_members_as_percent_of_their_mean_size": 4.9}, "PBEsol against r²SCAN+rVV10": {"on_each_member's_sign": {"agree": 4, "disagree": 0}, "on_each_pair's_order": {"agree": 5, "disagree": 0, "too_close_to_tell": 1}, "mean_difference": -0.325, "mean_absolute_difference_as_percent_of_the_mean_size": 15.5, "mean_absolute_difference_in_changes_between_members_as_percent_of_their_mean_size": 7.6}, "LDA against r²SCAN+rVV10": {"on_each_member's_sign": {"agree": 4, "disagree": 0}, "on_each_pair's_order": {"agree": 5, "disagree": 0, "too_close_to_tell": 1}, "mean_difference": -0.183, "mean_absolute_difference_as_percent_of_the_mean_size": 8.7, "mean_absolute_difference_in_changes_between_members_as_percent_of_their_mean_size": 19.5}, "one-shot HSE06 against r²SCAN+rVV10": {"on_each_member's_sign": {"agree": 4, "disagree": 0}, "on_each_pair's_order": {"agree": 5, "disagree": 0, "too_close_to_tell": 1}, "mean_difference": -0.315, "mean_absolute_difference_as_percent_of_the_mean_size": 15.0, "mean_absolute_difference_in_changes_between_members_as_percent_of_their_mean_size": 12.5}}}, {"quantity": "the film's energy over the compound's usual crystal, in meV per cation", "methods_and_checks": ["Single points, in VASP unless another code is named, on r²SCAN+rVV10 structures that the learned potential PET-MAD searched, at 0 K with static nuclei. One-shot HSE06 is HSE06's energy and levels on r²SCAN+rVV10's orbitals, without self-consistency. r²SCAN+rVV10's bare surface energies, as means over Wulff shapes, against 17 measured on oxides, nearly all by calorimetry on powders: 28% off on average (our mark is 25%), and 7 are too large in size; the changes between them are 79% off (mark 50%), and 37 of 49 go the right way. This missed our marks. The measurements disagree too: monoclinic ZrO2 has 3.45 J/m² by its heat of solution (Radha et al., 2009), and 1.93 by that of adsorbing water (Drazin and Castro, 2015). r²SCAN+rVV10's shifts of the outer atoms, against 18 from diffraction on TiO2, Al2O3, MgO and ZnO: 64% off on average (our mark is 40%), and 12 are too large in size; 16 of 18 have the right sign. This missed our marks. A search with twice the effort, from another seed, found a lower form, by over 0.02 J/m², in 0 of 40 bare films that keep their phase. The largest gain was 0.00 J/m², or 0% of their mean surface energy. The records give the forms so found, but a film with no such start may have missed as much."], "members": [{"member": "at -2% biaxial strain", "r²SCAN+rVV10": 391.2, "r²SCAN": 359.0, "PBEsol": 334.8, "LDA": 343.0, "one-shot HSE06": 340.7}, {"member": "at its crystal's own lattice", "r²SCAN+rVV10": 360.2, "r²SCAN": 322.4, "PBEsol": 304.4, "LDA": 329.2, "one-shot HSE06": 307.9}, {"member": "at +2% biaxial strain", "r²SCAN+rVV10": 372.5, "r²SCAN": 328.4, "PBEsol": 314.8, "LDA": 351.8, "one-shot HSE06": 311.9}, {"member": "with its lattice free", "r²SCAN+rVV10": 359.4, "r²SCAN": 320.4, "PBEsol": 303.7, "LDA": 332.4, "one-shot HSE06": 307.0}], "agreement": {"margin": 3.0, "all methods": {"on_each_member's_sign": {"agree": 4, "disagree": 0}, "on_each_pair's_order": {"agree": 4, "disagree": 1, "too_close_to_tell": 1}}, "r²SCAN against r²SCAN+rVV10": {"on_each_member's_sign": {"agree": 4, "disagree": 0}, "on_each_pair's_order": {"agree": 5, "disagree": 0, "too_close_to_tell": 1}, "mean_difference": -38.3, "mean_absolute_difference_as_percent_of_the_mean_size": 10.3, "mean_absolute_difference_in_changes_between_members_as_percent_of_their_mean_size": 34.3}, "PBEsol against r²SCAN+rVV10": {"on_each_member's_sign": {"agree": 4, "disagree": 0}, "on_each_pair's_order": {"agree": 5, "disagree": 0, "too_close_to_tell": 1}, "mean_difference": -56.4, "mean_absolute_difference_as_percent_of_the_mean_size": 15.2, "mean_absolute_difference_in_changes_between_members_as_percent_of_their_mean_size": 6.1}, "LDA against r²SCAN+rVV10": {"on_each_member's_sign": {"agree": 4, "disagree": 0}, "on_each_pair's_order": {"agree": 4, "disagree": 1, "too_close_to_tell": 1}, "mean_difference": -31.7, "mean_absolute_difference_as_percent_of_the_mean_size": 8.6, "mean_absolute_difference_in_changes_between_members_as_percent_of_their_mean_size": 80.3}, "one-shot HSE06 against r²SCAN+rVV10": {"on_each_member's_sign": {"agree": 4, "disagree": 0}, "on_each_pair's_order": {"agree": 5, "disagree": 0, "too_close_to_tell": 1}, "mean_difference": -54.0, "mean_absolute_difference_as_percent_of_the_mean_size": 14.5, "mean_absolute_difference_in_changes_between_members_as_percent_of_their_mean_size": 28.2}}}, {"quantity": "the film's gap, in eV", "methods_and_checks": ["Single points, in VASP unless another code is named, on r²SCAN+rVV10 structures that the learned potential PET-MAD searched, at 0 K with static nuclei. One-shot HSE06 is HSE06's energy and levels on r²SCAN+rVV10's orbitals, without self-consistency. The crystals' ionisation energies in HSE06, one-shot or self-consistent, against 9 from photoemission on oxides and GaN: 7% off on average (our mark is 10%), and 3 are too large in size; the changes between them are 71% off (mark 50%), and 24 of 27 go the right way. This missed our marks. A search with twice the effort, from another seed, found a lower form, by over 0.02 J/m², in 0 of 40 bare films that keep their phase. The largest gain was 0.00 J/m², or 0% of their mean surface energy. The records give the forms so found, but a film with no such start may have missed as much. One-shot gaps are wider than self-consistent ones by 10% in TiO2, 32% in CeO2, and within 5% of them in our other compounds that had both."], "members": [{"member": "at -2% biaxial strain", "r²SCAN+rVV10": 1.92, "one-shot HSE06": 2.84}, {"member": "at its crystal's own lattice", "r²SCAN+rVV10": 1.97, "one-shot HSE06": 2.86}, {"member": "at +2% biaxial strain", "r²SCAN+rVV10": 2.03, "one-shot HSE06": 2.89}, {"member": "with its lattice free", "r²SCAN+rVV10": 1.98, "one-shot HSE06": 2.87}], "agreement": {"margin": 0.05, "one-shot HSE06 against r²SCAN+rVV10": {"on_each_member's_sign": {"agree": 4, "disagree": 0}, "on_each_pair's_order": {"agree": 0, "disagree": 0, "too_close_to_tell": 6}, "mean_difference": 0.89, "mean_absolute_difference_as_percent_of_the_mean_size": 45.1, "mean_absolute_difference_in_changes_between_members_as_percent_of_their_mean_size": 52.9}}}, {"quantity": "the crystal's ionisation energy through the film's faces, as their mean, in eV", "methods_and_checks": ["Single points, in VASP unless another code is named, on r²SCAN+rVV10 structures that the learned potential PET-MAD searched, at 0 K with static nuclei. One-shot HSE06 is HSE06's energy and levels on r²SCAN+rVV10's orbitals, without self-consistency. The crystals' ionisation energies in HSE06, one-shot or self-consistent, against 9 from photoemission on oxides and GaN: 7% off on average (our mark is 10%), and 3 are too large in size; the changes between them are 71% off (mark 50%), and 24 of 27 go the right way. This missed our marks. A search with twice the effort, from another seed, found a lower form, by over 0.02 J/m², in 0 of 40 bare films that keep their phase. The largest gain was 0.00 J/m², or 0% of their mean surface energy. The records give the forms so found, but a film with no such start may have missed as much. One-shot gaps are wider than self-consistent ones by 10% in TiO2, 32% in CeO2, and within 5% of them in our other compounds that had both."], "members": [{"member": "at -2% biaxial strain", "r²SCAN+rVV10": 6.01, "one-shot HSE06": 6.57}, {"member": "at its crystal's own lattice", "r²SCAN+rVV10": 6.05, "one-shot HSE06": 6.6}, {"member": "at +2% biaxial strain", "r²SCAN+rVV10": 5.93, "one-shot HSE06": 6.47}, {"member": "with its lattice free", "r²SCAN+rVV10": 6.04, "one-shot HSE06": 6.59}], "agreement": {"margin": 0.05, "one-shot HSE06 against r²SCAN+rVV10": {"on_each_member's_sign": {"agree": 4, "disagree": 0}, "on_each_pair's_order": {"agree": 3, "disagree": 0, "too_close_to_tell": 3}, "mean_difference": 0.55, "mean_absolute_difference_as_percent_of_the_mean_size": 9.2, "mean_absolute_difference_in_changes_between_members_as_percent_of_their_mean_size": 15.4}}}, {"quantity": "the mean surface stress, in N/m", "methods_and_checks": ["Single points, in VASP unless another code is named, on r²SCAN+rVV10 structures that the learned potential PET-MAD searched, at 0 K with static nuclei. One-shot HSE06 is HSE06's energy and levels on r²SCAN+rVV10's orbitals, without self-consistency. It hasn't been checked against measurements. A search with twice the effort, from another seed, found a lower form, by over 0.02 J/m², in 0 of 40 bare films that keep their phase. The largest gain was 0.00 J/m², or 0% of their mean surface energy. The records give the forms so found, but a film with no such start may have missed as much."], "members": [{"member": "at -2% biaxial strain", "r²SCAN+rVV10": -1.46}, {"member": "at its crystal's own lattice", "r²SCAN+rVV10": -1.56}, {"member": "at +2% biaxial strain", "r²SCAN+rVV10": -4.39}]}, {"quantity": "the polar shift in the film's middle, as a percentage of the crystal's", "methods_and_checks": ["Single points, in VASP unless another code is named, on r²SCAN+rVV10 structures that the learned potential PET-MAD searched, at 0 K with static nuclei. One-shot HSE06 is HSE06's energy and levels on r²SCAN+rVV10's orbitals, without self-consistency. It hasn't been checked against measurements. A search with twice the effort, from another seed, found a lower form, by over 0.02 J/m², in 0 of 40 bare films that keep their phase. The largest gain was 0.00 J/m², or 0% of their mean surface energy. The records give the forms so found, but a film with no such start may have missed as much."], "members": [{"member": "at -2% biaxial strain", "r²SCAN+rVV10": 100.0}, {"member": "at its crystal's own lattice", "r²SCAN+rVV10": 100.0}, {"member": "at +2% biaxial strain", "r²SCAN+rVV10": 101.0}, {"member": "with its lattice free", "r²SCAN+rVV10": 100.0}]}]}